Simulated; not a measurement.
{"formula": "FeNi2Zn", "space_group": "Cmmm", "property": "relaxed structure and formation energy", "method": {"name": "r²SCAN", "program": "dft", "known_error": "On magnetic metals in our tests, it missed measured formation enthalpies by 0.08 eV per atom and volumes by 2% on average. Its competing phases and elements may have used any of our builds. Put on one zero, their energies agreed within 0.13 meV per atom in nine of ten, but about one magnetic run in fifty ended in another state."}, "notes": ["A learned potential took the relaxation's first steps, and DFT finished it. No distortion of lower symmetry was looked for, except any that an order of spins or orbitals brings, so the crystal may be unstable against one.", "The hull is built from a list of measured and predicted phases of these elements, in the same method. Most of those were relaxed by a learned potential and then loosely by DFT, which in a few left the potential's cell as it was.", "In our tests the cohesive energies of 22 transition metals missed by 0.4 eV per atom on average, and a compound carries its elements' errors in proportion.", "The states at the Fermi level are averaged over about 0.1 eV.", "The formation energy is relative to ferromagnetic bcc Fe, ferromagnetic fcc Ni and hcp Zn.", "r²SCAN puts the magnetic metals Cr, Fe and Co too low in energy beside many of their compounds, so one that has been made can seem unstable, most of all where that element is among its competing phases. In our tests, the formation energies of CoSb, Co₂P, Zr₂Co, HfCo₂, FeGe, FeSi and Cr₃Si lay about 0.1 to 0.2 eV per atom above measured ones, but those of Pt's alloys with Cr or Fe (CrPt₃, FePt, FePt₃ and Fe₃Pt) lay about as far below.", "r²SCAN can give a metal moments that are too large, or that the real one lacks, and can choose the wrong order."], "structure": {"cell": {"a": 5.33, "b": 6.488, "c": 2.667}, "sites": [["Fe", "2a", 0, 0, 0], ["Ni", "4f", 0.25, 0.25, 0.5], ["Zn", "2b", 0.5, 0, 0]], "relaxed_in": "r²SCAN", "before_relaxation": {"source": "a calculated one from the Alexandria database", "space_group": "Cmmm", "cell": {"a": 5.283, "b": 6.84, "c": 2.605}, "sites": [["Fe", "2a", 0, 0, 0], ["Ni", "4f", 0.25, 0.25, 0.5], ["Zn", "2b", 0.5, 0, 0]]}}, "values": {"formation_energy_eV_per_atom": -0.126, "energy_above_hull_meV_per_atom": 53, "cohesive_energy_eV_per_atom": 3.99, "band_gap_eV": 0.0, "states_at_fermi_level_per_eV_per_atom": 0.46, "unenhanced_sommerfeld_coefficient_mJ_per_K2_per_mol_of_atoms": 1.09, "density_g_per_cm3": 8.59, "volume_Å3_per_atom": 11.53, "magnetic_order": "ferromagnetic", "kind_of_order_is_decided_in_this_method": true, "net_moment_μB_per_formula_unit": 4.07, "dimensions_of_bonding": 3, "is_polar": false, "nearest_neighbours_Å": {"Fe–Ni": 2.49, "Ni–Zn": 2.49}, "neighbours": {"Fe": "8 Ni at 2.49 Å, 2 Zn at 2.67 Å and 2 Fe at 2.67 Å [cuboctahedron]", "Ni": "4 Fe at 2.49 Å, 4 Zn at 2.49 Å and 4 Ni at 2.67 Å [cuboctahedron]", "Zn": "8 Ni at 2.49 Å, 2 Fe at 2.67 Å and 2 Zn at 2.67 Å [cuboctahedron]"}, "lowest_mixture_of_other_formulas": [{"formula": "FeNi", "space_group": "P4/mmm", "share_of_atoms": 0.5, "formation_energy_eV_per_atom": -0.105, "structure_is_from": "the Materials Project"}, {"formula": "NiZn", "space_group": "P4/mmm", "share_of_atoms": 0.5, "formation_energy_eV_per_atom": -0.254, "structure_is_from": "the Materials Project"}], "energy_above_that_mixture_meV_per_atom": 53}, "notes_on_the_results": {"notes": ["Another structure of this formula, one from Alexandria in space group P4/mmm, lies 26 meV per atom below the crystal. That structure has a formation energy of −0.152 eV per atom and 11.4 Å³ per atom, and is listed with 4 atoms in its primitive cell. On its own mesh of k-points, that structure's gap is zero in r²SCAN."]}, "run_times": {"relaxation_and_ground_state": ["The learned potential PET-OMat, first guess at the structure, which DFT may not use (4 atoms): 6 s on 4 vCPUs (AMD EPYC).", "r²SCAN single point, 13 runs: from 8 s (4 atoms, 216 k-points, spin-polarised) to 21 s (8 atoms, 336 k-points, spin-polarised, light settings) on 4 vCPUs (Intel Xeon), summing to 2.8 min.", "r²SCAN single point, 6 runs (spin-polarised): from 6 s (16 atoms, 192 k-points, light settings) to 36 s (16 atoms, 224 k-points, light settings) on 16 vCPUs, summing to 92 s.", "r²SCAN relaxation, 5 runs (spin-polarised): from 10 s (8 atoms, 432 k-points, 5 steps) to 32 s (8 atoms, 900 k-points, 4 steps) on 16 vCPUs, summing to 1.8 min.", "r²SCAN single point with band energies (4 atoms, 4,864 k-points, bands at 708 k-points, spin-polarised): 19 s on 16 vCPUs (Intel Xeon).", "Together these used 70 vCPU-minutes."]}}